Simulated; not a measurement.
{"formula": "CaCuScS3", "space_group": "Pnma", "property": "orbital make-up of the electronic states", "method": {"name": "r²SCAN, with Löwdin's projections of the states", "program": "our DFT code", "known_error": "In our tests on 61 crystals, our DFT code and VASP agreed within 0.05 eV on a centre and 1 point on a share nine times in ten, but another choice of orbitals often changes a share by 10 to 60% of itself, and typically moves a centre by 0.1 eV, or by 0.3 for an early metal's d and 0.7 for a metal's p."}, "notes": ["Our DFT code projects the states on free atoms' orbitals, made orthogonal by Löwdin's method, and our own script averages over energy, so counts and shares are approximate.", "A shell's centre is the mean energy of the middle 80% of its filled states, over all its element's atoms, and its marks are the means around their 10% and 90% points. Its count includes its share of the bonds, so a formally empty shell has one too.", "Energies are from the valence-band top, and states are counted down to −12 eV, or −17 for Sc 3d and S 3p. A shell may have gaps between its marks, so its centre is a mean and needn't be a level. Weight in a distant band can pull a mark far out, and the centre too.", "The shares of the highest filled and the lowest empty state are means over any states that are degenerate with them. Those within 0.3 eV can differ, since a flatter band nearby can outweigh that state.", "The rest of the states lies in shells that aren't named, such as most elements' outer s, or in no orbital, as between the atoms. Most metals' empty p shells aren't projected on, so their neighbours' counts and shares take in part of that weight.", "The empty d shell of Ca is projected on for the shares, and not for the counts.", "The d shells of Ca and Sc are wide enough to take in part of the neighbours' states, so their weight in the filled states can be too high.", "The remaining notes are on the crystal's structure and ground state.", "r²SCAN puts Cu's and Ag's filled d levels too high, so such a compound's gap is typically 0.6 to 1.1 eV too narrow, and can close."], "structure": {"cell": {"a": 9.774, "b": 3.739, "c": 12.474}, "sites": [["Ca", "4c", 0.2269, 0.25, 0.0025], ["Cu", "4c", 0.2658, 0.25, 0.7259], ["Sc", "4c", 0.4811, 0.25, 0.2446], ["S", "4c", 0.0845, 0.25, 0.6117], ["S", "4c", 0.2346, 0.25, 0.3338], ["S", "4c", 0.4538, 0.25, 0.6171]], "relaxed_in": "r²SCAN", "starting_structure": "a calculated one from the Open Quantum Materials Database"}, "values": {"filled_shells": {"Cu 3d": {"electrons_per_atom": 9.7, "centre_eV": -2.3, "lower_mark_eV": -4.1, "upper_mark_eV": -0.8}, "Sc 3d": {"electrons_per_atom": 1.7, "centre_eV": null, "lower_mark_eV": null, "upper_mark_eV": -1.1}, "S 3p": {"electrons_per_atom": 5.0, "centre_eV": -3.3, "lower_mark_eV": -5.0, "upper_mark_eV": -1.0}}, "shares_within_0.3_eV_of_the_valence_band_top_percent": {"S 3p": 57, "Cu 3d": 37, "Ca 3d": 2, "Sc 3d": 2, "the rest": 2}, "shares_within_0.3_eV_of_the_conduction_band_bottom_percent": {"Sc 3d": 66, "Ca 3d": 16, "S 3p": 7, "Cu 3d": 4, "the rest": 7}, "shares_of_the_highest_filled_state_percent": {"S 3p": 62, "Cu 3d": 35, "Ca 3d": 2, "the rest": 1}, "shares_of_the_lowest_empty_state_percent": {"Sc 3d": 62, "Ca 3d": 18, "S 3p": 6, "Cu 3d": 6, "the rest": 8}}, "ground_state": {"method": "r²SCAN", "program": "our DFT code", "energy_above_hull_meV_per_atom": 0, "magnetic_order": "none"}, "notes_on_the_results": {"notes": ["Part of Sc 3d lies far down, among the s bands, which pull its lower mark down to −9.6 eV, and can pull its centre too, which comes out at −3.33 eV, so neither is given as a value."]}, "run_times": {"this_property": ["Our DFT code, r²SCAN single point with density of states, 2 runs (24 atoms, 63 k-points, 450-point k-mesh for the density of states): 34 to 52 s each on 16 vCPUs (AMD EPYC).", "Of these, the runs added for the analysis of the shells (methods run: r²SCAN) used 9.1 vCPU-minutes.", "Of these, the runs added for the analysis of the band edges (methods run: r²SCAN) used 14 vCPU-minutes.", "A calculation may also rest on runs that weren't added for it."]}}